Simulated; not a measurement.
{"material": "amorphous Si₁₁Te₈₉", "family": "selector and phase-change alloys", "design": {"base": "Te", "second": "Si", "second_percent": 11, "third": null, "third_percent": 0, "fourth": null, "fourth_percent": 0}, "nominal_atomic_percent": {"Si": 11.0, "Te": 89.0}, "method": "One cell of this glass, which learned potentials quenched from the melt and DFT then relaxed. One cell's values scatter about the glass's. The melts were cooled under a load, which was chosen to bring six trial glasses near their measured densities. So fast a quench leaves more disorder than a real glass has, and the composition may really crystallise or unmix. VASP then calculated the cells in r²SCAN+rVV10 at one k-point, without spin. A learned potential proposes how the ions follow a strain or a field, and directions in which it slides are pinned. That can leave one cell's modulus a fifth too high. The moduli are Voigt's averages, an upper bound. Neighbours are counted within 0.4 Å of the sum of their covalent radii but not across four-membered rings, and their means are over the atoms. The mean bond length averages each kind of bond's median. The formation energy is from the elements' crystals and molecules, with no correction. The electrons' responses are plain r²SCAN's. The spectrum is of independent electrons on a finer mesh, with the empty bands raised by HSE06's shift. Tauc's line is fitted where α is 100,000 to 400,000 per cm. The index is at 1550 nm, from that spectrum alone. The index leaves out the defects' absorption, below the Tauc gap or under 0.25 eV in r²SCAN. A nearly gapless cell's index can be a fifth from the others'.", "check_against_measurements": {"summary": "Against measurements on chalcogenide films and glasses, this method's mean error, and its root-mean-square error in a change, were: density 3% low and 4% (32 cases, and 1 with no value); Young's modulus 14% low and 20% (32 cases); index 7% high and 11% (18 cases); dielectric constant κ 4% high and 24% (8 cases, and 2 with no value); Tauc gap 22% low and 29% (27 cases). Over amorphous materials of all sorts, they were 1% high and 2% for 50 bond lengths, and 1% high and 13% for 53 coordination numbers. Between like materials the Tauc gap did no better than predicting no change. There were too few cases to judge dielectric constant κ. No formation energy or thermal conductivity was compared.", "properties": {"density": {"bar": "met", "least_change_taken_as_resolved": "10%"}, "Young's modulus": {"bar": "missed, with an error in a change of 20%, against a bar of 13% and 44% for predicting no change", "least_change_taken_as_resolved": "22%"}, "refractive index": {"bar": "missed, with an error in a change of 11%, against a bar of 3.5% and 22% for predicting no change", "least_change_taken_as_resolved": "13%"}, "mean bond length": {"bar": "missed, with an error in a change of 2.7% among films, against a bar of 2% and 22% for predicting no change", "least_change_taken_as_resolved": "4%"}, "mean coordination number": {"bar": "missed, with an error in a change of 13% (15% among films), against a bar of 10% and 69% for predicting no change", "least_change_taken_as_resolved": "17%"}}, "failed": {"Tauc gap, between like materials": "an error in a change of 29%, against a bar of 9% and 24% for predicting no change"}}, "atoms_in_the_cell": {"Si": 11, "Te": 89}, "density_g_per_cm3": 5.305, "youngs_modulus_gpa": 17.477, "mean_coordination": 2.44, "mean_bond_length_angstrom": 2.739, "formation_energy_ev_per_atom": 0.094, "bulk_modulus_gpa": 13.311, "shear_modulus_gpa": 6.821, "failures": [], "structure_from_the_learned_potential": {"cubic_cell_side_angstrom": 15.132, "positions_angstrom": {"Si": [[5.567, 2.914, 3.204], [7.564, 10.362, 6.855], [2.168, 12.286, 13.465], [1.052, 12.375, 5.97], [6.971, 10.489, 3.263], [5.471, 2.479, 9.455], [2.34, 0.899, 13.074], [13.991, 10.824, 8.96], [13.376, 2.402, 6.347], [9.306, 14.026, 13.69], [6.5, 12.375, 6.376]], "Te": [[2.481, 8.509, 9.49], [3.655, 0.559, 6.38], [1.544, 1.814, 4.33], [12.857, 4.455, 10.602], [7.351, 6.414, 1.854], [0.605, 7.964, 7.091], [13.23, 11.515, 2.621], [9.422, 1.297, 14.409], [2.674, 0.027, 10.746], [9.933, 14.734, 6.82], [7.75, 10.795, 13.097], [8.743, 13.659, 11.247], [9.317, 6.811, 13.473], [4.05, 11.915, 11.828], [0.214, 2.831, 1.942], [3.626, 6.324, 8.079], [9.164, 3.03, 10.298], [7.558, 2.817, 8.05], [3.428, 2.805, 7.99], [2.57, 7.749, 12.278], [9.818, 5.173, 0.51], [13.114, 8.549, 9.653], [5.148, 4.733, 4.838], [10.045, 12.959, 4.677], [10.053, 10.535, 7.062], [10.637, 7.997, 5.868], [13.25, 14.065, 7.692], [14.107, 7.958, 4.583], [12.764, 1.813, 2.274], [3.505, 6.43, 14.954], [12.287, 12.387, 10.014], [6.262, 6.709, 14.117], [8.863, 9.198, 10.541], [3.588, 11.522, 2.119], [14.058, 10.023, 13.793], [10.434, 0.529, 10.242], [7.362, 12.957, 14.884], [13.721, 5.949, 7.322], [11.467, 2.321, 12.696], [11.289, 3.81, 6.573], [0.29, 3.901, 6.092], [2.435, 5.474, 3.668], [11.239, 12.479, 14.376], [13.424, 1.612, 8.736], [1.154, 11.321, 9.844], [5.647, 1.003, 0.151], [9.639, 6.558, 9.908], [0.312, 9.823, 3.038], [11.172, 5.298, 4.18], [14.698, 5.544, 2.893], [5.403, 4.274, 11.236], [3.944, 2.704, 13.757], [9.62, 9.267, 0.049], [14.789, 13.545, 1.651], [6.524, 9.955, 9.149], [13.352, 14.261, 14.262], [6.959, 1.252, 4.49], [2.769, 10.514, 6.196], [6.561, 3.653, 1.001], [9.997, 14.675, 2.365], [6.031, 12.782, 3.912], [3.69, 1.414, 2.382], [8.706, 6.605, 7.287], [5.423, 0.244, 10.683], [8.242, 5.165, 4.318], [0.04, 1.906, 13.0], [9.402, 2.003, 3.474], [1.101, 14.458, 7.43], [5.802, 9.872, 1.15], [1.913, 10.415, 0.014], [5.012, 9.382, 12.707], [5.988, 6.311, 9.466], [6.504, 8.839, 5.133], [13.75, 7.742, 0.275], [1.328, 4.383, 12.588], [13.837, 11.292, 6.403], [4.405, 12.087, 7.819], [15.104, 12.726, 12.163], [11.554, 8.242, 1.949], [3.394, 7.668, 2.332], [2.574, 14.314, 14.891], [12.508, 4.243, 14.669], [1.744, 13.368, 3.777], [12.973, 6.266, 12.758], [7.289, 14.332, 7.702], [9.422, 10.699, 2.707], [11.925, 9.912, 11.836], [0.416, 4.831, 9.98], [13.142, 0.451, 4.764]]}}, "structure_relaxed_by_dft": {"cubic_cell_side_angstrom": 15.399, "positions_angstrom": {"Si": [[5.593, 2.893, 3.17], [7.795, 10.563, 7.009], [2.312, 12.372, 13.777], [1.204, 12.693, 6.091], [6.973, 10.71, 3.424], [5.342, 2.654, 9.503], [2.423, 0.767, 13.225], [14.35, 11.097, 9.084], [13.576, 2.44, 6.394], [9.7, 14.394, 13.954], [6.628, 12.559, 6.579]], "Te": [[1.544, 8.247, 9.962], [3.588, 0.706, 6.316], [1.545, 1.901, 4.194], [13.163, 4.744, 10.817], [7.553, 6.348, 1.842], [0.053, 8.178, 6.956], [13.517, 12.062, 2.933], [9.856, 1.407, 14.696], [2.989, 15.188, 10.954], [10.112, 14.829, 7.093], [8.137, 11.116, 13.617], [8.988, 14.041, 11.535], [9.673, 6.814, 13.858], [4.22, 11.94, 12.148], [0.114, 2.48, 1.726], [3.525, 7.378, 8.252], [9.026, 3.202, 10.426], [7.444, 3.061, 8.156], [3.27, 2.803, 8.093], [2.973, 7.696, 13.071], [10.156, 5.213, 0.712], [13.347, 8.842, 9.67], [5.13, 4.747, 4.775], [10.228, 13.28, 4.833], [10.287, 10.668, 7.12], [10.876, 8.091, 5.939], [13.652, 14.336, 7.946], [14.382, 7.956, 4.315], [12.784, 1.505, 2.38], [3.894, 6.36, 15.312], [12.686, 12.7, 10.16], [6.842, 6.762, 14.328], [9.131, 9.374, 10.807], [3.549, 11.695, 2.256], [14.37, 10.154, 13.981], [10.385, 0.734, 10.34], [7.758, 13.315, 15.241], [13.854, 5.915, 7.423], [11.692, 2.519, 12.77], [11.454, 3.765, 6.745], [0.055, 4.052, 5.83], [2.512, 5.32, 3.331], [11.565, 12.75, 14.593], [13.636, 1.69, 8.823], [1.341, 11.265, 10.013], [5.714, 0.994, 0.002], [9.807, 6.754, 10.073], [0.211, 10.15, 3.262], [11.277, 5.315, 4.402], [0.043, 5.242, 1.631], [4.903, 4.555, 11.124], [3.929, 2.652, 13.93], [9.323, 9.226, 0.496], [15.238, 13.757, 1.611], [6.851, 10.126, 9.367], [13.772, 14.41, 14.471], [6.903, 1.277, 4.611], [2.867, 10.798, 6.431], [6.757, 3.574, 1.005], [10.127, 15.114, 2.591], [6.044, 12.957, 4.133], [3.711, 1.422, 2.274], [8.983, 6.664, 7.429], [5.627, 0.497, 10.853], [8.35, 5.182, 4.512], [0.096, 1.748, 13.028], [9.368, 2.123, 3.777], [1.237, 14.763, 7.587], [5.869, 10.097, 1.29], [2.006, 10.557, 0.11], [5.247, 9.524, 13.12], [5.761, 6.758, 9.703], [6.778, 9.002, 5.292], [13.698, 8.0, 0.324], [1.226, 4.29, 12.885], [14.25, 11.621, 6.543], [4.552, 12.255, 8.062], [0.151, 12.751, 12.415], [11.7, 8.862, 2.065], [3.341, 7.721, 2.299], [2.583, 14.498, 15.133], [12.719, 4.18, 14.919], [1.884, 13.675, 3.872], [13.217, 6.304, 13.13], [7.407, 14.579, 7.827], [9.36, 11.146, 2.598], [12.269, 10.067, 11.992], [0.508, 4.913, 10.217], [13.406, 0.414, 4.864]]}}, "run_times": ["melt and quench on a learned NEP in LAMMPS, and an anneal on PET-MAD-S 1.6, 6 runs (100 atoms): 1,005 to 1,148 s each on 4 vCPUs (AMD EPYC).", "r²SCAN+rVV10 relaxation in VASP, 6 runs (100 atoms): 1,029 to 2,145 s each on 16 vCPUs (AMD EPYC, Intel Xeon).", "a step, with no result, 4 runs: 82 to 144 s each on 16 vCPUs (AMD EPYC, Intel Xeon).", "r²SCAN+rVV10 elastic constants in VASP, 6 runs (100 atoms): 1,068 to 2,485 s each on 16 vCPUs (AMD EPYC, Intel Xeon).", "HSE06 levels in VASP, 4 runs (100 atoms): 178 to 232 s each on 16 vCPUs (AMD EPYC, Intel Xeon).", "r²SCAN optical spectrum in VASP, 4 runs (100 atoms): 479 to 657 s each on 16 vCPUs (AMD EPYC, Intel Xeon)."]}